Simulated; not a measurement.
{"formula": "Dy2CdS4", "space_group": "Fd-3m", "property": "surface energy and band edges", "of": {"face": "(1 1 1)", "termination": "half a plane of Dy, with Cd at 0.81 Å beneath it as cut"}, "method": {"name": "r²SCAN+rVV10 on a slab, with HSE06 for the band edges that are marked so", "program": "our DFT code", "known_error": "In our tests on ten faces, ionisation energies were on average 0.4 eV off in HSE06 and 0.8 in r²SCAN, and up to 1.1 and 1.7 too low (MgO), and seven faces' affinities 0.3 and 0.4 eV off on average, and up to 0.9 and 1.2; the surface energy is untested."}, "notes": ["The band edges are the crystal's own, and leave out the face's states in the gap.", "The cut leaves half of one plane on each side, and a face that ends in a whole plane can have very different values.", "The cut breaks 5.5 Dy–S (2.72 Å) and 3.7 Cd–S (2.55 Å) bonds per nm², for the two new faces together.", "The band edges leave out the 4f levels of Dy, which may really lie in the gap and set the ionisation energy or the affinity.", "The slab is bare and stoichiometric. A learned potential (PET-OMat) chose its cut and starting positions, from which r²SCAN+rVV10 relaxed it, with its middle held. A reconstruction may have been missed.", "The remaining notes are on the crystal's structure and ground state.", "Dy is calculated as trivalent, with its 4f electrons held in the core, so their moment and levels are left out. Its PAW file is pslibrary's, regenerated with an added f projector that was set by agreement with VASP.", "The gap in r²SCAN+rVV10 is typically 20 to 30% too narrow, by our tests."], "caution": "Some of these results are doubtful; see the notes after them.", "values": {"surface_energy_J_per_m2": 0.91, "ionisation_energy_eV": 4.98, "electron_affinity_eV": 3.51, "ionisation_energy_hse06_eV": 5.29, "electron_affinity_hse06_eV": 3.28, "gap_at_face_eV": 1.28, "filled_surface_states_above_valence_top_eV": 0.19, "tensile_surface_stress_averaged_over_directions_N_per_m": -0.3, "outer_atoms_move_out_from_slab_middle_A": {"Dy": -0.31}}, "structure": {"origin_choice": 2, "cell": {"a": 11.189}, "sites": [["Dy", "16c", 0, 0, 0], ["Cd", "8b", 0.375, 0.375, 0.375], ["S", "32e", 0.2433, 0.2433, 0.2433]], "relaxed_in": "r²SCAN+rVV10", "starting_structure": "a calculated one from the Materials Project", "slab": {"atoms": 84, "thickness_A": 19.4, "surface_cell": {"a": 7.91, "b": 13.7, "gamma": 90.0}}}, "ground_state": {"method": "r²SCAN+rVV10", "program": "our DFT code", "energy_above_hull_meV_per_atom": 16, "magnetic_order_without_4f_moments": "none"}, "notes_on_the_results": {"notes": ["Relaxing moves Cd atoms by up to 1.2 Å, so the values are of a face that has rearranged, and may no longer end as it was cut."]}, "run_times": {"this_property": ["The learned potential PET-OMat, first guess at the structure, which DFT may not use (14 atoms): 11 s on 4 vCPUs (AMD EPYC).", "The learned potential PET-OMat, screening and relaxations of candidate slabs, 3 runs (at most 128 atoms): from 90 s (1 face) to 5.5 min (8 faces) on 16 vCPUs (AMD EPYC), summing to 8.6 min.", "Our DFT code, r²SCAN+rVV10 single point, 17 runs: from 15 s (56 atoms, 2 k-points, cell with vacuum) to 6.2 min (70 atoms, 35 k-points, cell with vacuum) on 16 vCPUs (AMD EPYC), summing to 23 min.", "Our DFT code, r²SCAN+rVV10 single point, 3 runs: from 17 s (14 atoms, 42 k-points) to 30 s (28 atoms, 24 k-points) on 4 vCPUs (AMD EPYC), summing to 77 s.", "Our DFT code, r²SCAN+rVV10 relaxation in a fixed cell, 6 runs (6 k-points, cell with vacuum): from 49 s (42 atoms, 6 steps) to 3.9 min (84 atoms, 13 steps) on 16 vCPUs (AMD EPYC), summing to 9.9 min.", "Our DFT code, r²SCAN+rVV10 single point with band energies, 3 runs (6 k-points, bands at 14 k-points, cell with vacuum): from 90 s (70 atoms) to 2.7 min (84 atoms) on 16 vCPUs (AMD EPYC), summing to 6.0 min.", "Our DFT code, r²SCAN+rVV10 single point with band energies, 2 runs (14 atoms, bands at 1 k-point): 9 s (4×4×4 k-mesh) and 10 s (3×3×3 k-mesh) on 4 vCPUs (AMD EPYC).", "Our DFT code, HSE06 single point, 4 runs: from 39 s (14 atoms, 4×4×4 k-mesh) to 19 min (42 atoms, 4 k-points, cell with vacuum) on 16 vCPUs (AMD EPYC), summing to 51 min.", "Together these used 26 vCPU-hours.", "These runs were for 5 cuts of its faces together."]}}